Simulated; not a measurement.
{"formula": "Ge4SeS3", "space_group": "P-1", "property": "a dopant's or impurity's charge states, levels and formation energy", "of": {"defect": "B on S's site", "site": ["S", "2i", 0.1939, 0.2135, 0.657]}, "series": ["Guests on S's site in Ge4SeS3 (P-1)", "B on S's site in different crystals"], "results": {"r²SCAN+rVV10": {"method": {"name": "r²SCAN+rVV10 supercell at one k-point, searched from several starting structures in PBEsol, corrected for its size, and set against HSE06's band edges, with the energies of the states that are stable or nearly so from a larger supercell of 144 atoms at four k-points", "program": "VASP 6.6.1 for the supercells and the alignment of the band edges, and our DFT code for the host's permittivities, gap in HSE06 and competing phases, with our own scripts for the search, the relaxations and the size correction", "known_error": "As it's run here, against 16 measured levels of s and p elements on a site (12 in Si or Ge), this method was 0.09 eV off on average, or 7% of the gap (34% at worst), where guessing mid-gap is 31% off. That passed our mark. It gave no value for 2 more. The tests of the method as it's run here weren't blind: the calculation, and our rules for which values count, were refined after results on those cases had been seen, though nothing was fitted to them. Formation energies were checked only for 8 interstitial 3d metals in Si, and were 0.43 eV (16%) from measured ones on average, and mostly too low.", "formation_energies": "They are VASP's, all raised by 0.05 eV, which is our DFT code's difference from it on single points at a charge of −1, each with its own elements. That is because VASP's PAW files here are lighter."}, "values": {"host_band_gap_in_HSE06_eV": 1.62, "stable_charges": null, "transition_levels": [{"charges": "-2/-3", "above_valence_band_eV": null, "below_conduction_band_eV": null}], "formation_energy_with_fermi_level_at_valence_band_top_eV": {"-2": null, "-3": 5.78}, "formation_energy_with_fermi_level_in_mid_gap_eV": null, "growth_for_these_energies": {"favours_the_defect": "most", "chemical_potentials_from_elements_at_0_K_eV": {"B": -0.38, "S": -0.6}, "in_equilibrium_with": ["the phases into which the crystal would decompose, in its place", "elemental Ge", "solid GeS₂ from the Materials Project", "solid BS from our own calculations"]}}, "bader_charges": {"method": "Bader's partition of r²SCAN+rVV10's density in our DFT code, on VASP's structures and spins, in units of e. They are usually much smaller than formal charges.", "by_the_cell's_charge": {"+3": {"atom_that_it_replaces": -0.86, "nearest_neighbours": [{"element": "Ge", "count": 2, "mean_charge": 0.72, "in_the_perfect_crystal": 0.83}, {"element": "S", "count": 1, "mean_charge": -1.06, "in_the_perfect_crystal": -0.86}]}, "+1": {"guest": 0.06, "atom_that_it_replaces": -0.86, "nearest_neighbours": [{"element": "Ge", "count": 3, "mean_charge": 0.65, "in_the_perfect_crystal": 0.82}, {"element": "S", "count": 1, "in_the_perfect_crystal": -0.86}]}, "−1": {"guest": -0.59, "atom_that_it_replaces": -0.86, "nearest_neighbours": [{"element": "Ge", "count": 4, "mean_charge": 0.6, "in_the_perfect_crystal": 0.82}]}, "−3": {"guest": -0.74, "atom_that_it_replaces": -0.86, "nearest_neighbours": [{"element": "Ge", "count": 4, "mean_charge": 0.48, "in_the_perfect_crystal": 0.82}]}}}, "second_code": {"method": "Our DFT code repeated the stable states in r²SCAN+rVV10 as single points on VASP's structures and spins, with its own PAW files and its own energies of the elements. It then searched each for a lower electronic state, with the spin free and the atoms held. The structures, the band edges, any change in a larger supercell and any hydrogen-like estimate are taken from the first calculation, so those aren't checked.", "search_by_charge": {"+3": "It found no state more than 0.05 eV lower.", "+1": "It found no state more than 0.05 eV lower.", "−1": "It found no state more than 0.05 eV lower.", "−3": "It found no state more than 0.05 eV lower."}}}, "HSE06": {"method": {"name": "HSE06 supercell at one k-point, with the atoms relaxed from where r²SCAN+rVV10 left them after a search in PBEsol, and corrected for its size, with r²SCAN+rVV10's changes of energy in a larger supercell of 144 atoms at four k-points", "program": "Our DFT code, after the semilocal runs in VASP 6.6.1, with our own scripts for the search, the relaxations and the size correction", "known_error": "As it's run here, against 18 measured levels of s and p elements on a site (13 in Si or Ge), this method was 0.08 eV off on average, or 9% of the gap (36% at worst), and mostly too high, where guessing mid-gap is 32% off. That passed our mark. The tests of the method as it's run here weren't blind: the calculation, and our rules for which values count, were refined after results on those cases had been seen, though nothing was fitted to them."}, "values": {"host_band_gap_eV": 1.64, "stable_charges": null, "transition_levels": [{"charges": "+5/+3", "above_valence_band_eV": null, "below_conduction_band_eV": null}, {"charges": "+3/+1", "above_valence_band_eV": null, "below_conduction_band_eV": null}, {"charges": "+1/-1", "above_valence_band_eV": null, "below_conduction_band_eV": null}, {"charges": "-1/-3", "above_valence_band_eV": null, "below_conduction_band_eV": null}]}}, "DD-RSH-CAM": {"method": {"name": "DD-RSH-CAM supercell at one k-point, with the atoms relaxed from where r²SCAN+rVV10 left them after a search in PBEsol, and corrected for its size, with r²SCAN+rVV10's changes of energy in a larger supercell of 144 atoms at four k-points", "program": "Our DFT code, after the semilocal runs in VASP 6.6.1, with our own scripts for the search, the relaxations and the size correction", "known_error": "As it's run here, against 16 measured levels of s and p elements on a site (13 in Si or Ge), this method was 0.10 eV off on average, or 10% of the gap (42% at worst), and mostly too high, where guessing mid-gap is 31% off. That passed our mark. It gave no value for 2 more. The tests of the method as it's run here weren't blind: the calculation, and our rules for which values count, were refined after results on those cases had been seen, though nothing was fitted to them."}, "values": {"host_band_gap_eV": 1.57, "stable_charges": null, "transition_levels": [{"charges": "+5/+3", "above_valence_band_eV": null, "below_conduction_band_eV": null}, {"charges": "+3/+1", "above_valence_band_eV": null, "below_conduction_band_eV": null}, {"charges": "+1/-1", "above_valence_band_eV": null, "below_conduction_band_eV": null}, {"charges": "-1/-3", "above_valence_band_eV": null, "below_conduction_band_eV": null}]}}}, "explaining_quantities": {"about": "These are for the first supercell, and the charges that came out stable, except those whose energy is only an estimate. Each functional relaxes from the last one's structure, and stops once it's predicted to gain under 8 meV more (16 in r²SCAN, after its first step), so distances may be a few hundredths of an Å off its own minimum, or still the last one's. One k-point can split bonds that should be equal, by as much as 6% for a soft centre in a narrow gap, and so a splitting of that size doesn't show a real distortion. A guest's move off its site may be false too. Orbitals are Kohn–Sham ones at the supercell's one k-point, which misses the band edges, and count from that functional's own valence-band top with no correction for the cell's charge, so they aren't transition levels. The nearest atoms needn't all be bonded.", "host_band_edges_on_r²SCAN+rVV10's_structure_with_the_mean_potentials_aligned": {"r²SCAN+rVV10": {"valence_band_top_eV": 0.0, "conduction_band_bottom_eV": 1.24}, "HSE06": {"valence_band_top_eV": -0.19, "conduction_band_bottom_eV": 1.43}}, "host_static_permittivity_in_r²SCAN_principal_values": [16.8, 17.2, 20.9], "r²SCAN+rVV10": {"moments_and_shares": "within VASP's atomic spheres", "nearest_atoms_of_the_replaced_atom_Å": {"Ge": [2.42, 2.42, 2.45]}, "by_charge": {"+3": {"is_settled": false, "nearest_atoms_Å": {"S": [1.79], "Ge": [2.08, 2.1]}, "guest_off_its_site_Å": 2.53, "largest_move_of_a_host_atom_Å": 1.59, "the_cell's_moment_μB": 0, "highest_filled_orbital": {"percent_on_the_guest": 1}, "lowest_empty_orbital": {"eV": 1.01, "percent_on_the_guest": 20}}, "+1": {"is_settled": false, "nearest_atoms_Å": {"S": [1.93], "Ge": [2.16, 2.16, 2.17]}, "guest_off_its_site_Å": 1.15, "largest_move_of_a_host_atom_Å": 1.01, "the_cell's_moment_μB": 0, "highest_filled_orbital": {"eV": 0.02, "percent_on_the_guest": 11}, "lowest_empty_orbital": {"eV": 0.63, "percent_on_the_guest": 10}}, "-1": {"is_settled": false, "nearest_atoms_Å": {"Ge": [2.09, 2.09, 2.11, 2.21]}, "largest_move_of_a_host_atom_Å": 1.47, "the_cell's_moment_μB": 0, "highest_filled_orbital": {"eV": 0.01, "percent_on_the_guest": 6}, "lowest_empty_orbital": {"eV": 0.51, "percent_on_the_guest": 13}}, "-3": {"is_settled": false, "nearest_atoms_Å": {"Ge": [2.09, 2.11, 2.12, 2.12]}, "guest_off_its_site_Å": 0.19, "largest_move_of_a_host_atom_Å": 1.49, "the_cell's_moment_μB": 0, "highest_filled_orbital": {"eV": 0.38, "percent_on_the_guest": 13}, "lowest_empty_orbital": {"eV": 1.34, "percent_on_the_guest": 0}}}}, "HSE06": {"moments_and_shares": "Hirshfeld's and Voronoi's, in our DFT code", "nearest_atoms_of_the_replaced_atom_Å": {"Ge": [2.42, 2.42, 2.44]}, "by_charge": {"+3": {"is_settled": false, "nearest_atoms_Å": {"S": [1.79], "Ge": [2.07, 2.1]}, "guest_off_its_site_Å": 2.54, "largest_move_of_a_host_atom_Å": 1.59, "the_cell's_moment_μB": 0, "highest_filled_orbital": {"percent_on_the_guest": 1}, "lowest_empty_orbital": {"eV": 1.41, "percent_on_the_guest": 23}}, "+1": {"is_settled": false, "nearest_atoms_Å": {"S": [1.93], "Ge": [2.15, 2.16, 2.17]}, "guest_off_its_site_Å": 1.14, "largest_move_of_a_host_atom_Å": 1.01, "the_cell's_moment_μB": 0, "highest_filled_orbital": {"eV": 0.04, "percent_on_the_guest": 12}, "lowest_empty_orbital": {"eV": 1.0, "percent_on_the_guest": 10}}, "-1": {"is_settled": false, "nearest_atoms_Å": {"Ge": [2.07, 2.09, 2.11, 2.23]}, "largest_move_of_a_host_atom_Å": 1.47, "the_cell's_moment_μB": 0, "highest_filled_orbital": {"eV": 0.05, "percent_on_the_guest": 7}, "lowest_empty_orbital": {"eV": 0.86, "percent_on_the_guest": 16}}, "-3": {"is_settled": false, "nearest_atoms_Å": {"Ge": [2.09, 2.1, 2.11, 2.12]}, "guest_off_its_site_Å": 0.19, "largest_move_of_a_host_atom_Å": 1.47, "the_cell's_moment_μB": 0, "highest_filled_orbital": {"eV": 0.38, "percent_on_the_guest": 15}, "lowest_empty_orbital": {"eV": 1.74, "percent_on_the_guest": 0}}}}, "DD-RSH-CAM": {"moments_and_shares": "Hirshfeld's and Voronoi's, in our DFT code", "nearest_atoms_of_the_replaced_atom_Å": {"Ge": [2.42, 2.42, 2.44]}, "by_charge": {"+3": {"is_settled": false, "nearest_atoms_Å": {"S": [1.79], "Ge": [2.07, 2.11]}, "guest_off_its_site_Å": 2.53, "largest_move_of_a_host_atom_Å": 1.59, "the_cell's_moment_μB": 0, "highest_filled_orbital": {"percent_on_the_guest": 1}, "lowest_empty_orbital": {"eV": 1.41, "percent_on_the_guest": 22}}, "+1": {"is_settled": false, "nearest_atoms_Å": {"S": [1.93], "Ge": [2.16, 2.17, 2.17]}, "guest_off_its_site_Å": 1.14, "largest_move_of_a_host_atom_Å": 1.02, "the_cell's_moment_μB": 0, "highest_filled_orbital": {"eV": 0.04, "percent_on_the_guest": 12}, "lowest_empty_orbital": {"eV": 1.05, "percent_on_the_guest": 10}}, "-1": {"is_settled": false, "nearest_atoms_Å": {"Ge": [2.09, 2.1, 2.11, 2.22]}, "largest_move_of_a_host_atom_Å": 1.47, "the_cell's_moment_μB": 0, "highest_filled_orbital": {"eV": 0.05, "percent_on_the_guest": 7}, "lowest_empty_orbital": {"eV": 0.89, "percent_on_the_guest": 15}}, "-3": {"is_settled": false, "nearest_atoms_Å": {"Ge": [2.1, 2.1, 2.12, 2.13]}, "guest_off_its_site_Å": 0.19, "largest_move_of_a_host_atom_Å": 1.47, "the_cell's_moment_μB": 0, "highest_filled_orbital": {"eV": 0.37, "percent_on_the_guest": 14}, "lowest_empty_orbital": {"eV": 1.69, "percent_on_the_guest": 0}}}}}, "structure": {"host": {"relaxed_in": "r²SCAN+rVV10", "relaxed_by": "our DFT code", "cell": {"a": 5.773, "b": 5.773, "c": 11.269, "alpha": 101.96, "beta": 101.63, "gamma": 101.46}, "sites": [["Ge", "2i", 0.1141, 0.2519, 0.1172], ["Ge", "2i", 0.2436, 0.6238, 0.6297], ["Ge", "2i", 0.2426, 0.8629, 0.371], ["Ge", "2i", 0.3783, 0.2491, 0.8775], ["Se", "2i", 0.299, 0.2985, 0.3499], ["S", "2i", 0.1939, 0.2135, 0.657], ["S", "2i", 0.2077, 0.6946, 0.1495], ["S", "2i", 0.2966, 0.8087, 0.8512]], "starting_structure": "an ordered model of a disordered alloy, made by putting other elements into a structure from the Materials Project or the Crystallography Open Database and relaxing it with the learned potential PET-OMat"}, "defect_in_r²SCAN+rVV10": {"supercell_vectors_Å": [[2.353, -11.303, 0.0], [-11.546, -0.059, -0.001], [-3.515, 2.827, -10.665]], "the_16_nearest_atoms_from_the_guest_by_charge_Å": {"+3, not settled": [["S", 0.61, -1.67, -0.12], ["Ge", 1.16, 1.09, 1.34], ["Ge", -1.26, 0.86, -1.45], ["Ge", -1.87, -2.09, 0.08], ["Ge", -1.74, 0.17, 2.59], ["S", -2.97, 1.36, 0.05], ["S", 3.06, 1.41, 0.15], ["Se", -2.14, -1.33, -2.35], ["S", 1.91, -0.33, 3.02], ["Ge", 1.17, -2.2, -2.79], ["S", -0.68, 3.97, -0.12], ["Ge", 3.22, 0.83, -2.37], ["Ge", -0.45, 3.39, -2.43], ["Ge", 0.48, 2.94, 2.96], ["Ge", 1.83, -2.8, 2.57], ["S", -0.55, -3.09, 2.97]], "+1, not settled": [["S", -1.53, -0.11, 1.17], ["Ge", -0.89, -1.0, -1.7], ["Ge", 1.43, -0.69, 1.47], ["Ge", 0.46, 2.0, -0.71], ["S", 0.24, 2.81, 1.51], ["Ge", -2.05, 2.2, 1.82], ["Se", -1.36, -3.25, -0.83], ["Se", -2.57, 2.53, -0.7], ["S", 1.53, -3.04, 1.41], ["Ge", -0.86, -3.46, 1.7], ["Se", 3.02, 2.44, -0.71], ["S", 3.76, -0.27, 1.29], ["Ge", -1.16, 1.52, -3.58], ["Ge", 1.95, -3.47, -0.97], ["S", 0.08, -1.84, -3.84], ["Ge", -0.6, -1.28, 4.16]], "-1, not settled": [["Ge", 0.96, -0.82, -1.67], ["Ge", -2.02, -0.52, -0.16], ["Ge", 0.11, 2.1, -0.17], ["Ge", 0.52, -0.38, 2.12], ["S", -2.69, -0.17, 2.18], ["S", -0.35, 2.72, 2.16], ["S", -0.88, -1.64, -3.06], ["S", 0.76, -2.83, 2.06], ["Se", 1.39, 1.29, -3.04], ["Ge", 1.27, -3.36, -0.25], ["S", 2.98, -0.11, 2.03], ["Ge", 3.59, -0.53, -0.27], ["Se", -2.12, -3.0, 0.01], ["Se", 2.51, 2.7, 0.01], ["Ge", -1.89, 1.64, -2.89], ["Se", -3.2, 2.6, 0.04]], "-3, not settled": [["Ge", 0.49, -0.37, 2.0], ["Ge", -2.05, -0.42, -0.29], ["Ge", 1.03, -0.86, -1.64], ["Ge", -0.03, 2.1, -0.28], ["S", -2.73, -0.14, 2.14], ["S", -0.41, 2.76, 2.11], ["Ge", 1.16, -3.31, -0.15], ["Ge", 3.51, -0.45, -0.18], ["S", 0.75, -2.86, 2.15], ["S", 3.0, -0.11, 2.12], ["Se", 2.53, 2.67, -0.04], ["Se", -2.08, -3.03, -0.02], ["S", -1.03, -1.63, -3.14], ["Se", 1.35, 1.38, -3.15], ["Ge", -1.89, 1.63, -2.96], ["Se", -3.24, 2.62, -0.03]]}}}, "notes": {"on all the methods": ["Charges from +5 to −3 were calculated, in a supercell of 64 atoms whose images lie 11.5 Å apart. There, at one mean-value k-point, away from Γ, VASP relaxed 312 defect structures with PBEsol, and then, with r²SCAN+rVV10, the best at each charge that the defect held. A relaxation stops, often at its first step in the second functional, once it is predicted to gain under 4 meV more in the first or 8 meV in the second (16 after its first step), and that gain is counted. One that runs out of steps may have up to 50 meV left. The size correction (after Kumagai and Oba) uses a static permittivity of 17 to 21 by axis. Of the structures in PBEsol, 108 began from random distortions on the reported site, at charges of +5, +4, +3, +2, +1, 0, −1, −2 and −3, and 19 of these came to no usable end. Where PBEsol left other forms near the best there, the lowest few were relaxed in r²SCAN+rVV10 too. Last, eleven in PBEsol began from the best structure of a nearby charge. That stage, with its finds carried to nearby charges, lowered the first supercell's own state by 0.15 eV at +2 and 0.50 eV at −1. Each of three sites of S had its own search through the charges. The numbers here are for the site S1, on which the defect costs least in PBEsol at a charge of −3.", "The levels on the other sites are only for information, and are from r²SCAN+rVV10's energies in the first supercell, counted from HSE06's valence-band top. On S2 it costs 0.08 eV less in mid-gap, and has (+3/−1) at 0.50 eV; (−1/−3) unsettled at 0.96 eV. So a lower state on another site may have been missed.", "Only the nearest neighbours are listed, so longer bonds may be left out.", "An element's sites are numbered in the order in which the structure lists them.", "Every value leaves out spin–orbit coupling, which in r²SCAN+rVV10 hardly changes the host's gap.", "The host was relaxed with its symmetry kept. On a coarser k-mesh that both codes took, VASP's gap with the supercell's PAW files differs from our DFT code's in HSE06 by +0.005 eV (+0.3%), and in DD-RSH-CAM by +0.045 eV (+2.9%). The conduction-band bottom is set by our DFT code's gap, so depths below it from VASP's cells would change by as much against VASP's own.", "DD-RSH-CAM's share of exact exchange comes from the electronic permittivity in r²SCAN, and wasn't made self-consistent. Fitted to the screening in the random-phase approximation on r²SCAN's bands, its inverse range is 1.26 Å⁻¹.", "The search can still miss a lower structure. In 91 settled defects of a random sample, twelve further random starting structures at each charge that they held lowered the least energy at some Fermi level by over 0.1 eV in 11, in r²SCAN's first supercell. The median of those falls was 0.4 eV (17% of the gap), and the largest 1.9 eV. Counting unstable charges too, 27 of 424 states fell by over 0.1 eV. This record's values include no such further random structures.", "At a charge of +2, the stage with random starts replaced the search's earlier state, for a gain of under 0.5 eV. That earlier state didn't go on to any larger supercell or hybrid, where it could be the lower. ", "To scale any error here, 0.1 eV is 6.2% of this crystal's gap in HSE06. The tests and other runs of ours that the methods' notes cite mostly used earlier builds of the programs."], "on r²SCAN+rVV10": ["Aligned by the mean electrostatic potential, HSE06's valence-band top lies 0.19 eV below r²SCAN+rVV10's, and its conduction-band bottom 0.19 eV above r²SCAN+rVV10's, whose gap is 1.24 eV with the supercell's settings. Unless it is said below, a deep level stays put while those edges move, so its depth changes by that edge's shift.", "With r²SCAN+rVV10, VASP also relaxed the states that are stable or nearly so in a larger supercell, of 144 atoms whose images lie 15.3 Å apart, and corrected them likewise. That changed their energies by −0.01 eV at +5, +0.33 eV at +4, +0.13 eV at +3, +0.03 eV at +2, +0.12 eV at +1, +0.09 eV at 0, +0.06 eV at −1 and −0.01 eV at −3. In that cell they and the perfect crystal were last relaxed with four k-points in place of one, which by itself changed their energies by up to 0.06 eV. The results include those changes, while the structures and the relaxation that follows a capture are the first cell's. Any other charge takes the change of the nearest one that was repeated. Counting from the valence-band top, the first cell alone gave (+3/+1) at 0.31 eV; (+1/−1) at 0.43 eV; (−1/−3) unsettled at 0.92 eV. Not all of that is settled.", "The level (−2/−3) isn't settled: at a charge of −2, the search for a trapped hole found, as its lowest, one that has at most a quarter of its orbital on any one atom, and whose depth this method can't give. Whatever that state's energy, the charges −1 and −3 cross 0.89 eV above the valence-band top and 0.73 eV below the conduction-band bottom.", "At a charge of +1, it has 1 S at 1.93 Å and 3 Ge at 2.16 Å, where S had 3 Ge at 2.41 to 2.45 Å, and lies 1.2 Å off the site, and one Ge atom has moved 1.0 Å off its site. At a charge of +3, it has 1 S at 1.79 Å and 2 Ge at 2.08 to 2.10 Å, where S had 3 Ge at 2.41 to 2.45 Å (of which 1 Ge is now 4.19 Å away), and lies 2.5 Å off the site, and 2 Ge atoms have moved 1.4 to 1.6 Å off their sites.", "These energies put the crystal 27 meV per atom above its competing phases of other formulas, which is within the functional's error, so it is taken as level with them, which narrows the chemical potentials' range or fixes them.", "The following capture's numbers are only for information, and aren't settled, since the energy of one of its two charges isn't. At a charge of +1 the defect can capture an electron from the conduction-band bottom, which frees 1.08 eV. The atoms then move, by 3.1 amu^½ Å in mass-weighted distance, and give 0.24 eV to phonons, so the emission peaks at 0.85 eV. Of that relaxation, 0.05 eV is the correction for the cell's size, mostly for the ions' polarisation beyond it. The motion and its forces are only those within the cell. By the forces that set off that motion, the phonons' mean energy is 30 meV, and so the Huang–Rhys factor is 7.8. That makes the band 0.20 eV wide at half its height in the cold, and 0.27 eV at 300 K. The two states' parabolas cross 0.76 eV up, which is the classical barrier to capture without light. Any error in HSE06's gap passes into these energies. This capture is at the level (+1/0), 0.53 eV above the valence-band top and 1.08 eV below the conduction-band bottom. That isn't among the levels above, since the state at a charge of 0 misses being stable by 0.13 eV where it comes nearest.", "These further numbers aren't settled. A state at a charge of −2 isn't counted, since a carrier might trap itself more deeply. If it is counted, then by r²SCAN+rVV10's own states, at +5, +4, +3, +2, +1, 0, −1, −2 and −3, (−1/−2) lies 0.75 eV above the valence-band top, and (−2/−3) lies 0.59 eV below the conduction-band bottom. The formation energy in mid-gap is then 3.14 eV, under the conditions of growth that favour the defect most. At a charge of −2 the search for a trapped hole found one that is bound by 1.04 eV, but only 14% of it lies on its leading atom. The distortion that traps the hole costs 0.23 eV, so that its light would peak at 0.35 eV.", "Whether a charge more positive than −2 is stable isn't known, since that turns on an energy that this method can't give.", "These numbers aren't settled, and are only for information. The charges that came out stable are +3, +1, −1 and −3. With the Fermi level at the valence-band top, the formation energy came out at 2.73 eV at a charge of +5, 3.09 eV at +4, 2.58 eV at +3, 3.06 eV at +2, 3.20 eV at +1, 3.73 eV at 0, 4.00 eV at −1 and 5.53 eV or less at −2. A bound isn't a run's energy, but that of the next charge with a weakly bound carrier added. Counted from the valence-band top, the runs put the level (+3/+1) at 0.31 eV, the level (+1/−1) at 0.40 eV and the level (−1/−3) at 0.89 eV. In mid-gap the formation energy came out at 3.19 eV.", "The chemical potentials rest on energies at 0 K in r²SCAN+rVV10, by our DFT code, of the elements, the host and any competing phases, each relaxed within its symmetry and searched for lower magnetic states in small cells. Those phases were picked from lists of known and predicted crystals by earlier calculations and learned potentials' estimates, so one may have been missed. Unmeasured cells that seem to be only the host with a little of the guest weren't counted.", "The potentials depend on a compound of which our lists have no measured structure. If it isn't really so stable, the defect would usually cost less.", "At a charge of +3 it has moved so far that it is really an interstitial beside a vacancy."], "on HSE06": ["Our DFT code then relaxed the perfect cell and eleven of the defect's structures in HSE06, on the same lattice but without dispersion forces. The perfect cell's atoms moved by up to 0.02 Å, which gained 0.02 eV, and the defect's structures were given the same moves beforehand. The valence-band top and the gap of 1.64 eV are HSE06's by our DFT code for the crystal's own cell, whose atoms were relaxed likewise, but on a k-mesh and with its symmetry kept. That widened the gap by 0.02 eV.", "At each structure's end our DFT code searched for a lower electronic state, with the net spin free. The atoms were held in that search, so it can miss a state that is lower only once they have moved. For the states that count it found none more than 0.03 eV lower.", "With r²SCAN+rVV10, VASP also relaxed the states that are stable or nearly so in a larger supercell, of 144 atoms whose images lie 15.3 Å apart, and corrected them likewise. That changed their energies by −0.01 eV at +5, +0.33 eV at +4, +0.13 eV at +3, +0.03 eV at +2, +0.12 eV at +1, +0.09 eV at 0, +0.06 eV at −1 and −0.01 eV at −3. In that cell they and the perfect crystal were last relaxed with four k-points in place of one, which by itself changed their energies by up to 0.06 eV. HSE06 wasn't run in that cell, and its energies at those charges are given the same changes. Any other charge takes the change of the nearest one that was repeated.", "As the Fermi level rises through the gap, the defect's charge seems to go from +5 to +3, then +1, then −1, then −3. (+5/+3) isn't settled, and came out 0.01 eV above the valence-band top and 1.63 eV below the conduction-band bottom. It takes more than one electron at once (negative U), and there the charge +4 lies 0.38 eV higher. (+3/+1) isn't settled, and came out 0.45 eV above the valence-band top and 1.19 eV below the conduction-band bottom. It takes more than one electron at once (negative U), and there the charge +2 lies 0.12 eV higher. (+1/−1) isn't settled, and came out 0.50 eV above the valence-band top and 1.13 eV below the conduction-band bottom. It takes more than one electron at once, but there the charge 0 lies 0.05 eV higher, so near that a negative U isn't shown. (−1/−3) isn't settled: at a charge of −2, the search for a trapped hole found, as its lowest, one that has at most a quarter of its orbital on any one atom, and whose depth this method can't give. Whatever that state's energy, the charges −1 and −3 cross 0.89 eV above the valence-band top and 0.75 eV below the conduction-band bottom. The charge of −1 may not be stable at all, since the state at a charge of −2 may lie lower.", "Counting from the valence-band top, the study from r²SCAN+rVV10's energies, in HSE06's gap of 1.62 eV on r²SCAN's structure, has (+3/+1) at 0.31 eV; (+1/−1) at 0.40 eV; (−1/−3) unsettled at 0.89 eV. Not all of that study's levels are settled.", "At a charge of −1, it has 4 Ge at 2.07 to 2.23 Å, where S had 3 Ge at 2.41 to 2.44 Å, and lies 0.3 Å off the site, and one Ge atom has moved 1.5 Å towards the defect's site. At a charge of +1, it has 1 S at 1.93 Å and 3 Ge at 2.16 Å, where S had 3 Ge at 2.41 to 2.44 Å, and lies 1.1 Å off the site, and one Ge atom has moved 1.0 Å off its site. At a charge of +3, it has 1 S at 1.79 Å and 2 Ge at 2.07 to 2.10 Å, where S had 3 Ge at 2.41 to 2.44 Å (of which 1 Ge is now 4.21 Å away), and lies 2.5 Å off the site, and 2 Ge atoms have moved 1.4 to 1.6 Å off their sites.", "The defect's own relaxation in HSE06 gained 0.03 eV at +5, 0.04 eV at +4, 0.02 eV at +3, 0.02 eV at +2, 0.02 eV at +1, 0.02 eV at 0, 0.02 eV at −1 and 0.03 eV at −3.", "The following capture's numbers are only for information, and aren't settled, since one of its two states isn't counted as stable. The atoms then move, by 3.2 amu^½ Å in mass-weighted distance, and give 0.26 eV to phonons, so the emission peaks at 0.81 eV. By the forces that set off that motion, the phonons' mean energy is 32 meV, and so the Huang–Rhys factor is 8.2. That makes the band 0.22 eV wide at half its height in the cold, and 0.29 eV at 300 K. The two states' parabolas cross 0.62 eV up, which is the classical barrier to capture without light. Any error in HSE06's gap passes into these energies. That isn't among the levels above, since the state at a charge of +2 misses being stable by 0.12 eV where it comes nearest. In that state, with one unpaired electron and 32% of the atoms' spin on one B, it has 1 S at 1.84 Å and 2 Ge at 2.05 Å, where S had 3 Ge at 2.41 to 2.44 Å (of which 1 Ge is now 4.22 Å away), and lies 2.5 Å off the site, and 2 Ge atoms have moved 1.3 to 1.6 Å off their sites.", "That near the valence-band top, and at so high a charge, (+5/+3) may not lie in the gap at all, given the error of the correction for the cell's size. At a charge of +5 the correction for the cell's size is 1.7 eV. It takes the charge as a point, and hasn't been tested here at so high a charge, so what rests on that state is less sure than usual.", "These further numbers aren't settled. A state at a charge of −2 isn't counted, since a carrier is held only weakly or loosely, and a distortion that wasn't calculated might trap it. If it is counted, then by HSE06's own states, at +5, +4, +3, +2, +1, 0, −1, −2 and −3, (−1/−2) lies 0.75 eV above the valence-band top, and (−2/−3) lies 0.61 eV below the conduction-band bottom.", "At a charge of +3 and +5 it has moved so far that it is really an interstitial beside a vacancy."], "on DD-RSH-CAM": ["Our DFT code then relaxed the perfect cell and eleven of the defect's structures in DD-RSH-CAM, on the same lattice but without dispersion forces. The perfect cell's atoms moved by up to 0.01 Å, which gained 0.01 eV, and the defect's structures were given the same moves beforehand. The valence-band top and the gap of 1.57 eV are DD-RSH-CAM's by our DFT code for the crystal's own cell, whose atoms were relaxed likewise, but on a k-mesh and with its symmetry kept. That widened the gap by 0.01 eV. DD-RSH-CAM's share of exact exchange falls from 100% at short range to 9% at long range, which is the inverse of the crystal's electronic permittivity, and is half way between at 0.4 Å.", "At each structure's end our DFT code searched for a lower electronic state, with the net spin free. The atoms were held in that search, so it can miss a state that is lower only once they have moved. For the states that count it found none more than 0.03 eV lower.", "With r²SCAN+rVV10, VASP also relaxed the states that are stable or nearly so in a larger supercell, of 144 atoms whose images lie 15.3 Å apart, and corrected them likewise. That changed their energies by −0.01 eV at +5, +0.33 eV at +4, +0.13 eV at +3, +0.03 eV at +2, +0.12 eV at +1, +0.09 eV at 0, +0.06 eV at −1 and −0.01 eV at −3. In that cell they and the perfect crystal were last relaxed with four k-points in place of one, which by itself changed their energies by up to 0.06 eV. DD-RSH-CAM wasn't run in that cell, and its energies at those charges are given the same changes. Any other charge takes the change of the nearest one that was repeated.", "As the Fermi level rises through the gap, the defect's charge seems to go from +5 to +3, then +1, then −1, then −3. (+5/+3) isn't settled, and came out 0.00 eV above the valence-band top and 1.57 eV below the conduction-band bottom. It takes more than one electron at once (negative U), and there the charge +4 lies 0.36 eV higher. (+3/+1) isn't settled, and came out 0.44 eV above the valence-band top and 1.13 eV below the conduction-band bottom. It takes more than one electron at once (negative U), and there the charge +2 lies 0.13 eV higher. (+1/−1) isn't settled, and came out 0.51 eV above the valence-band top and 1.06 eV below the conduction-band bottom. It takes more than one electron at once, but there the charge 0 lies 0.08 eV higher, so near that a negative U isn't shown. (−1/−3) isn't settled: at a charge of −2, the search for a trapped hole found, as its lowest, one that has at most a quarter of its orbital on any one atom, and whose depth this method can't give. Whatever that state's energy, the charges −1 and −3 cross 0.90 eV above the valence-band top and 0.67 eV below the conduction-band bottom. The charge of −1 may not be stable at all, since the state at a charge of −2 may lie lower.", "Counting from the valence-band top, the study from r²SCAN+rVV10's energies, in HSE06's gap of 1.6 eV, has (+3/+1) at 0.31 eV; (+1/−1) at 0.40 eV; (−1/−3) unsettled at 0.89 eV. That puts (+3/+1) 1.31 eV and (+1/−1) 1.22 eV below HSE06's conduction-band bottom. Not all of that study's levels are settled.", "At a charge of −3, it has 4 Ge at 2.11 Å, where S had 3 Ge at 2.41 to 2.44 Å, and one Ge atom has moved 1.5 Å towards the defect's site. At a charge of +1, it has 1 S at 1.93 Å and 3 Ge at 2.17 Å, where S had 3 Ge at 2.41 to 2.44 Å, and lies 1.1 Å off the site, and one Ge atom has moved 1.0 Å off its site. At a charge of +3, it has 1 S at 1.79 Å and 2 Ge at 2.07 to 2.11 Å, where S had 3 Ge at 2.41 to 2.44 Å (of which 1 Ge is now 4.22 Å away), and lies 2.5 Å off the site, and 2 Ge atoms have moved 1.4 to 1.6 Å off their sites.", "The defect's own relaxation in DD-RSH-CAM gained 0.02 eV at +5, 0.03 eV at +4, 0.01 eV at +3, 0.02 eV at +2, 0.02 eV at +1, 0.02 eV at 0, 0.02 eV at −1 and 0.02 eV at −3.", "The following capture's numbers are only for information, and aren't settled, since one of its two states isn't counted as stable. At a charge of +1 the defect can capture an electron from the conduction-band bottom, which frees 0.98 eV. The atoms then move, by 3.1 amu^½ Å in mass-weighted distance, and give 0.24 eV to phonons, so the emission peaks at 0.74 eV. Of that relaxation, 0.05 eV is the correction for the cell's size, mostly for the ions' polarisation beyond it. The motion and its forces are only those within the cell. By the forces that set off that motion, the phonons' mean energy is 30 meV, and so the Huang–Rhys factor is 7.9. That makes the band 0.20 eV wide at half its height in the cold, and 0.28 eV at 300 K. The two states' parabolas cross 0.57 eV up, which is the classical barrier to capture without light. Any error in DD-RSH-CAM's gap passes into these energies. This capture is at the level (+1/0), 0.59 eV above the valence-band top and 0.98 eV below the conduction-band bottom. That isn't among the levels above, since the state at a charge of 0 misses being stable by 0.08 eV where it comes nearest.", "That near the valence-band top, and at so high a charge, (+5/+3) may not lie in the gap at all, given the error of the correction for the cell's size. At a charge of +5 the correction for the cell's size is 1.7 eV. It takes the charge as a point, and hasn't been tested here at so high a charge, so what rests on that state is less sure than usual.", "These further numbers aren't settled. A state at a charge of −2 isn't counted, since a carrier is held only weakly or loosely, and a distortion that wasn't calculated might trap it. If it is counted, then by DD-RSH-CAM's own states, at +5, +4, +3, +2, +1, 0, −1, −2 and −3, (−1/−2) lies 0.78 eV above the valence-band top, and (−2/−3) lies 0.55 eV below the conduction-band bottom.", "At a charge of +3 and +5 it has moved so far that it is really an interstitial beside a vacancy."]}, "run_times": ["HSE06 single point, with a search for lower states, in our DFT code, 2 runs (64 atoms): 451 to 512 s each on 8 vCPUs (Intel Xeon).", "HSE06 relaxation, with a search for lower states, in our DFT code, 12 runs (64 atoms): 202 to 1,947 s each on 8 vCPUs (AMD EPYC, Intel Xeon).", "HSE06 band edges of the host in our DFT code, 2 runs (16 atoms): 18 to 26 s each on 16 vCPUs (AMD EPYC).", "HSE06 relaxation of the host's own cell in our DFT code (16 atoms): 64 s on 8 vCPUs (Intel Xeon).", "DD-RSH-CAM single point, with a search for lower states, in our DFT code, 2 runs (64 atoms): 270 to 390 s each on 8 vCPUs (AMD EPYC, Intel Xeon).", "DD-RSH-CAM relaxation, with a search for lower states, in our DFT code, 12 runs (64 atoms): 324 to 2,942 s each on 8 vCPUs (AMD EPYC, Intel Xeon).", "DD-RSH-CAM band edges of the host in our DFT code, 2 runs (16 atoms): 22 to 32 s each on 16 vCPUs (AMD EPYC).", "DD-RSH-CAM relaxation of the host's own cell in our DFT code (16 atoms): 215 s on 8 vCPUs (Intel Xeon).", "HSE06 single point of a reference in our DFT code, 2 runs (12 to 32 atoms): 18 to 44 s each on 8 vCPUs (AMD EPYC).", "r²SCAN+rVV10 single point, with a search for lower states, in our DFT code, 5 runs (64 atoms): 59 to 120 s each on 8 vCPUs (AMD EPYC, Intel Xeon).", "r²SCAN+rVV10 single point of a reference in our DFT code, 2 runs (12 to 32 atoms): 3 to 9 s each on 8 vCPUs (AMD EPYC, Intel Xeon).", "G₀W₀ of the host in our DFT code (16 atoms): 107 s on 16 vCPUs (Intel Xeon).", "G₀W₀ of a doped supercell in our DFT code, 3 runs (64 atoms): 94 to 99 s each on 16 vCPUs (AMD EPYC)."]}